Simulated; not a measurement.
{"property": "XPS core-level shifts at a defect", "host": "silicon", "formula": "Si", "space_group": "Fd-3m", "defect": "an interstitial B", "symbol": "B_i(-1)", "charge": -1, "series": ["Core-level shifts of B in silicon", "Core-level shifts of the host's atoms around an interstitial guest in silicon"], "method": "Every value is calculated by DFT, and not measured, in the plane-wave PAW program VASP 6.6.1. The cell has 216 sites, on a lattice from r²SCAN in our DFT code, with one mean-value k-point, a cutoff of 320 eV and the PAW files B_GW and Si_GW. The start is the lowest state of this charge in an earlier search of many sites, shapes and spins, in r²SCAN and HSE06. Its relaxation is in the meta-GGA r²SCAN, as a closed shell. That state's bonds, charges and core levels are used to choose at most three atoms, within 5.5 Å of the defect. On that structure, r²SCAN, the screened hybrid HSE06 and the GGA PBEsol give each one's binding energy as the difference of two total energies (ΔSCF), without and with a whole core hole. Its electron leaves the cell, the valence electrons relax, and the atoms and the other core electrons are held. The hole has no spin, and there is no spin–orbit coupling. Such an energy holds a constant of the PAW file, so only its shift is given, from a reference in the same supercell. Our own code aligns each cell with the perfect one by its far atoms' core levels, and takes out the potential of a charged defect's images, as Kumagai and Oba's point charges (Phys. Rev. B 89, 195205) in the crystal's calculated static permittivity. The warm-ups start from neutral atoms' density, which in a charged cell draws a harmless warning from VASP's mixer (BRMIX).", "definitions": "A positive shift is to a higher binding energy. It's that between two peaks of one sample, with one Fermi level, in the limit of few defects. A defect that moves the Fermi level also moves all the peaks together, which isn't counted. A charged defect's own potential is counted, with no screening by free carriers or by a nearby defect of the other sign. The initial-state part is from the Kohn–Sham core level in the ground state, and the screening part is the rest, which is negative where the electrons screen the hole better than at the reference. The final state is the one that an SCF with a closed shell reached, and there are no satellites, widths or intensities. Few atoms lie beside a dilute defect, so a shift doesn't show that its peak could be seen. A small v is a vacancy.", "lab_check": "This method missed its lab check, whose mark was a mean miss of 25%. On 36 shifts of a host's atom with one or two known bonds changed, r²SCAN's mean miss was 0.63 eV, or 56% of the measured shifts' mean size (59% in HSE06 and 52% in PBEsol). Of the 34 that were measured at 0.3 eV or more, it gave 33 the right sign and 1 almost no shift, but it gave the smaller shift of Si–H in silicon the wrong sign. All are lines of O, C, Si, Ge or As, so no metal's line was checked, and none was measured at a lone defect in a bulk crystal. They are of the same bond at a surface, at an interface or in a film, where its strain, screening and charge differ. Our shift was too large in 13 of the 14 where our defect was charged (mostly O–H), and too small in 15 of the 22 where it was neutral. On 6 shifts between two forms of a guest, mostly in heavily doped or implanted samples, r²SCAN's mean miss was 2.55 eV (89%), with every sign right. Most of that miss is from two shifts in SiO₂ between forms of opposite charge, which it made about 2.5 times too large.", "known_error": "In our tests in r²SCAN, a cell about twice as large moved 35 shifts at 16 charged defects by a mean 0.02 eV (1.5% of their mean size) and at most 0.08, and 12 shifts at 6 neutral ones by a mean 0.04 eV (6%) and at most 0.15, at a deep defect in silicon. A cutoff of 600 eV with harder PAW files for the light elements moved 20 shifts by a mean 0.01 eV (0.7%). Like atoms' core levels in the perfect cells differ by up to 0.04 eV, and mostly by under 0.01, so a shift of under 0.1 eV means little. Searching 47 defects again, with three times the random moves, found a state that was over 0.1 eV lower at 5 of their 154 stable charges (3%), all in oxides.", "notes": ["With one k-point, atoms that should be alike beside a deep defect in silicon can differ in their places and shifts, and the most shifted of them is the one given. ", "In our test on one pair of gas molecules, the frozen core of this PAW file for B made the B 1s shift 7% larger than all-electron ΔSCF's in PySCF.", "In our tests on a few gas molecules, the frozen core of this PAW file for Si made Si 2p shifts about 10% larger than all-electron ΔSCF's in PySCF with bonds to F or Cl, and about 20% with bonds to O."], "lines": [{"line": "B 1s", "atom": "B2", "which": "the defect's own B", "neighbours_in_r²SCAN": "4 Si at 1.94 to 2.10 Å", "against": "the line of B_Si(-1) in the same crystal", "shift_eV": {"r²SCAN": -0.55, "HSE06": -0.62, "PBEsol": -0.49}, "agreement_between_methods": "The three methods agree on the sign. They span 0.13 eV, or 23% of their mean size.", "parts_in_r²SCAN_eV": {"initial_state": -0.36, "screening": -0.19}, "alignment_and_images_included_in_r²SCAN_eV": 0.06, "reference_sites_in_r²SCAN": [{"neighbours": "4 Si at 2.08 Å"}]}, {"line": "Si 2p", "atom": "Si1", "which": "part of the defect itself, on no site of Si's own or sharing one", "neighbours_in_r²SCAN": "1 B at 1.94 Å and 3 Si at 2.30 to 2.57 Å", "against": "the line of Si in the perfect crystal", "note": "With the hole the lowest empty level lies only 0.17 eV in PBEsol above the highest filled one, at this k-point. So some charge may have fallen towards that hole, or another final state may lie close by, and this shift is less sure.", "shift_eV": {"r²SCAN": -0.53, "HSE06": -0.55, "PBEsol": -0.45}, "agreement_between_methods": "The three methods agree on the sign. They span 0.10 eV, or 20% of their mean size.", "parts_in_r²SCAN_eV": {"initial_state": -0.31, "screening": -0.22}, "alignment_and_images_included_in_r²SCAN_eV": -0.19, "reference_sites_in_r²SCAN": [{"neighbours": "4 Si at 2.36 Å"}]}, {"line": "Si 2p", "atom": "Si6", "which": "of the Si at and around the defect, the one with the largest initial-state shift, which is bonded to the defect's own Si", "neighbours_in_r²SCAN": "4 Si at 2.30 to 2.33 Å", "against": "the line of Si in the perfect crystal", "shift_eV": {"r²SCAN": -0.78, "HSE06": -0.83, "PBEsol": -0.69}, "agreement_between_methods": "The three methods agree on the sign. They span 0.14 eV, or 18% of their mean size.", "parts_in_r²SCAN_eV": {"initial_state": -0.62, "screening": -0.16}, "alignment_and_images_included_in_r²SCAN_eV": -0.18, "reference_sites_in_r²SCAN": [{"neighbours": "4 Si at 2.36 Å"}]}], "structure_in_r²SCAN": {"shape": "One Si lies between the sites, with 1 B at 1.94 Å and 6 Si at 2.30 to 2.87 Å. One B lies 0.67 Å from a 4-fold site of Si, with 4 Si at 1.94 to 2.10 Å. Those two atoms are 1.94 Å apart.", "largest_force_eV_per_Å": 0.03, "triplet_above_the_closed_shell_at_this_structure_and_k_point_eV": 0.49, "nearest_and_most_shifted_atoms": {"columns": "atom, x, y and z (Å from the defect's middle), and initial-state shift (eV; B 1s and Si 2p) from its own site in the perfect crystal, or for one of the defect's own atoms from its reference", "rows": ["Si1 -0.057 0.665 0.701 -0.31", "B2 0.057 -0.665 -0.701 -0.36", "Si3 1.595 -1.592 -1.581 -0.43", "Si4 -0.966 0.814 -1.701 -0.17", "Si5 -0.924 -1.702 0.842 -0.04", "Si6 2.022 1.335 1.422 -0.62", "Si7 0.487 2.609 2.624 -0.29", "Si8 -2.164 -0.256 2.331 +0.00", "Si9 -2.181 2.328 -0.274 -0.11", "Si10 -0.911 1.110 3.811 -0.18", "Si11 -0.917 3.781 1.113 -0.16", "Si12 0.408 -3.019 -3.013 -0.40", "Si13 -2.382 -3.068 -0.335 -0.24", "Si14 -2.408 -0.328 -3.098 -0.40", "Si15 -3.641 1.071 1.070 -0.27", "Si16 3.064 -0.301 -2.942 -0.23", "Si17 1.816 3.942 3.954 -0.39", "Si18 1.756 -4.376 -4.364 -0.29"]}, "references": {"B_Si(-1)": "One B lies on a 4-fold site of Si, with 4 Si at 2.08 Å."}, "primitive_cell_Å": ["0.0000 2.7221 -2.7221", "-2.7221 -2.7221 0.0000", "0.0000 2.7221 2.7221"], "supercell_matrix": [[-3, -6, -3], [-3, 0, 3], [-3, 0, -3]], "nearest_image_Å": 16.3}, "run_times": ["r²SCAN relaxation in VASP, with core levels and a triplet's single point, 2 runs (216 to 217 atoms): 920 to 957 s each on 16 vCPUs (AMD EPYC).", "r²SCAN relaxation of the perfect cell in VASP, with core levels and Bader charges (216 atoms): 466 s on 16 vCPUs (AMD EPYC).", "r²SCAN single point in VASP, and its Bader charges in critic2 (216 atoms): 447 s on 16 vCPUs (Intel Xeon).", "r²SCAN single points without a core hole and with each, in VASP, from a semilocal warm-up, 3 runs (216 to 217 atoms): 488 to 949 s each on 16 vCPUs (AMD EPYC, Intel Xeon).", "HSE06 single point without a core hole, in VASP, from a semilocal warm-up, 3 runs (216 to 217 atoms): 886 to 1,480 s each on 16 vCPUs (AMD EPYC, Intel Xeon).", "HSE06 single point with a core hole, in VASP, from a semilocal warm-up, 5 runs (216 to 217 atoms): 870 to 1,416 s each on 16 vCPUs (AMD EPYC).", "PBEsol single points without a core hole and with each, in VASP, from a semilocal warm-up, 3 runs (216 to 217 atoms): 297 to 439 s each on 16 vCPUs (AMD EPYC, Intel Xeon).", "PBEsol single point without a core hole, in VASP, from a semilocal warm-up (216 atoms): 156 s on 16 vCPUs (AMD EPYC)."]}